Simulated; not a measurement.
{"formula": "Mn3O4", "space_group": "I4_1/a", "property": "effective masses", "method": {"name": "r²SCAN+U without spin–orbit coupling or phonons, as the bare bands' conductivity masses, averaged over each edge's carriers at 300 K", "program": "The DFT code and BoltzTraP2 26.3.1"}, "notes": ["A carrier's mass is the harmonic mean over directions.", "The distance to the next band is the least at one k-point, among the states within 0.1 eV of the edge.", "The masses are averaged over magnetic domains.", "The moments are held in their order, which a real crystal may have lost at 300 K. Another order, even of nearly the same energy, can halve or double a heavy mass.", "These masses can depend strongly on the U, and with the same U two codes differed by a quarter in one of our tests. Real carriers in such a crystal may hop as small polarons, which are left out.", "The remaining notes are on the crystal's structure and ground state.", "In our tests on oxides, the gap in r²SCAN with a U missed measured ones by 0.5 eV on average, and was about as often too wide as too narrow.", "r²SCAN+U can choose the wrong magnetic order, or give one to a crystal that really has none."], "caution": "Some of these results are doubtful; see the notes after them.", "structure": {"origin_choice": 2, "cell": {"a": 6.148, "c": 8.298}, "sites": [["Mn", "4a", 0, 0.25, 0.125], ["Mn", "8d", 0, 0, 0.5], ["O", "16f", 0.0338, 0.0192, 0.7317]], "relaxed_in": "r²SCAN+U (U = 1.7 eV on Mn)", "starting_structure": "a guess, made by putting other elements into another crystal's structure, and relaxing or resizing it with learned potentials"}, "values": {"electron_mass_mₑ": 3.1, "electron_masses_by_direction_mₑ": {"in the ab plane": 2.6, "along c": 5.4}, "electron_density_of_states_mass_mₑ": 5.0, "effective_density_of_conduction_states_at_300_K_per_cm3": 2.8e+20, "distance_to_the_next_conduction_band_of_its_spin_eV": 0.02, "hole_mass_mₑ": 11, "hole_masses_by_direction_mₑ": {"in the ab plane": 10, "along c": 12}, "hole_density_of_states_mass_mₑ": 12, "effective_density_of_valence_states_at_300_K_per_cm3": 1.1e+21, "distance_to_the_next_valence_band_of_its_spin_eV": 0.02}, "ground_state": {"method": "r²SCAN+U", "program": "dft", "energy_above_hull_meV_per_atom": 13, "magnetic_order": "antiferromagnetic"}, "notes_on_the_results": {"notes": ["The gap of these bands, 1.52 eV, is well under HSE06's, 2.87, but HSE06 can overstate the gaps of such compounds, so either may be the nearer.", "The magnetic cell is twice as large as the crystal's primitive cell. That folds the bands, so the next band can be the same one, brought from another wavevector.", "The remaining notes are on the crystal's structure and ground state.", "The crystal lies 13 meV per atom above another structure of this formula, a measured one (COD 9001963) in space group I4_1/amd.", "In its magnetic order, a distortion shifts atoms by up to 0.01 Å, which is averaged out in the structure that is given."], "on_the_method": {"known_error": "We have no test on magnets or on bands as narrow as its electrons' and holes', whose masses depend strongly on the functional and the U, and whose real carriers often hop as small polarons."}}, "run_times": {"this_property": ["r²SCAN+U single point with band energies, 6 runs (28 atoms, 108 k-points, spin-polarised): from 24 s (bands at 1 k-point) to 4.2 min (bands at 320 k-points) on 16 vCPUs (AMD EPYC), summing to 13 min.", "BoltzTraP2, band interpolation and Boltzmann transport (28 atoms, 16 bands, 481 irreducible k-points): 12 s on 4 vCPUs (AMD EPYC).", "Together these used 3.6 vCPU-hours."]}}